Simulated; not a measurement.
{"formula": "NaLiB2N2H10", "space_group": "P-1", "property": "point defect", "of": {"defect": "B vacancy", "site": ["B", "2i", 0.3551, 0.6894, 0.6967]}, "method": {"name": "HSE06 supercell at one k-point, with the atoms held where r²SCAN left them after a search in PBEsol, and corrected for its size", "program": "VASP 6.6.1, with our DFT code for the band gap and the permittivities, and pydefect 0.10.1 for the correction"}, "notes": ["Only the nearest neighbours are listed, so longer bonds may be left out.", "The remaining notes are on the crystal's structure and ground state.", "The gap in r²SCAN is typically 20 to 30% too narrow, by our tests."], "caution": "Some of these results are doubtful; see the notes after them.", "values": {"host_band_gap_eV": 5.56, "stable_charges": [1, -1], "transition_levels": [{"charges": "+1/-1", "above_valence_band_eV": 4.12, "below_conduction_band_eV": 1.44}]}, "structure": {"cell": {"a": 5.056, "b": 7.147, "c": 8.777, "alpha": 102.55, "beta": 101.36, "gamma": 109.6}, "sites": [["Na", "2i", 0.1476, 0.268, 0.4813], ["Li", "2i", 0.4907, 0.061, 0.8697], ["B", "2i", -0.0366, 0.8717, 0.2478], ["B", "2i", 0.3551, 0.6894, 0.6967], ["N", "2i", 0.1078, 0.7573, 0.1429], ["N", "2i", 0.4883, 0.2214, 0.1163], ["H", "2i", 0.0452, 0.9756, 0.7941], ["H", "2i", -0.0232, 0.6825, 0.0262], ["H", "2i", 0.0974, 0.5725, 0.6704], ["H", "2i", 0.1159, 0.9365, 0.3904], ["H", "2i", 0.1325, 0.6419, 0.1868], ["H", "2i", 0.2677, 0.1704, 0.0979], ["H", "2i", 0.2911, 0.2366, 0.7577], ["H", "2i", 0.3625, 0.8316, 0.6373], ["H", "2i", 0.4738, 0.5898, 0.6231], ["H", "2i", 0.5394, 0.341, 0.0678]], "relaxed_in": "r²SCAN", "starting_structure": "a calculated one from the Open Quantum Materials Database"}, "ground_state": {"method": "r²SCAN", "program": "our DFT code", "energy_above_hull_meV_per_atom": 34, "magnetic_order": "none"}, "notes_on_the_results": {"notes": ["Charges from +3 to −1 were calculated, in a supercell of 128 atoms whose images lie 10.0 Å apart. There, at one mean-value k-point, away from Γ, VASP relaxed 15 defect structures with PBEsol, and then, with r²SCAN, the best at each charge that the defect held. A relaxation stops, often at its first step in the second functional, once it is predicted to gain under 4 meV more in the first or 8 meV in the second, and that gain is counted. One that runs out of steps may have up to 50 meV left. The size correction (after Kumagai and Oba) uses a static permittivity of 3.9 to 5.5 by axis. Of two sites it is on the one that is lowest at a charge of +1, by 0.13 eV in PBEsol. Its other charges were started only there, and on another site its levels may differ.", "VASP then ran HSE06 on three of the defect's structures and on the perfect cell, with the atoms held. Those are the states that were stable in r²SCAN or might become so, and the hybrid hasn't tested any other charge. The valence-band top is the perfect cell's highest level, moved by r²SCAN's step from its k-point to the true top, and the gap of 5.6 eV is HSE06's by our DFT code.", "As the Fermi level rises through the gap, the defect's charge goes from +1 to −1. (+1/−1) lies 4.12 eV above the valence-band top and 1.44 eV below the conduction-band bottom. It takes more than one electron at once (negative U), and there the charge 0 lies 0.35 eV higher.", "Counting from the valence-band top, the study from r²SCAN's energies, in the same gap, has (+1/−1) at 4.01 eV.", "At a charge of +1, one H atom nearby moves 1.6 Å, and then has 1 H at 0.76 Å, while 2 other H atoms move 1.0 to 1.2 Å, and 4 atoms have between them formed 1 H–H bond of 0.76 Å and 1 H–N bond of 1.02 Å. At a charge of −1, one H atom nearby moves 1.4 Å, into the empty site, and then has 1 H at 0.78 Å, while 3 other H atoms move 0.9 to 1.1 Å.", "At a charge of 0, HSE06 leaves a force of 1.0 eV/Å, net of any in the perfect cell, on an atom of a localised state that misses being stable by 0.35 eV, so that state might gain up to some tenths of an eV by relaxing.", "HSE06 often makes so wide a gap too narrow, by a few tenths of an eV or, in the widest, by over 2 eV, so levels may lie further from one edge or both than is given, and one just inside the true gap may be missed.", "The remaining notes are on the crystal's structure and ground state.", "Learned potentials relaxed some other structures of this formula and put them higher, and DFT didn't calculate them, so one may still be lower."], "on_the_method": {"known_error": "This sort of defect wasn't checked systematically, but donors' levels deeper than 0.1 eV were 0.3 eV from measured ones on average, and anion vacancies' 0.5 eV."}}, "run_times": {"this_property": ["Our DFT code, r²SCAN single point (32 atoms, 48 k-points): 3 s on 16 vCPUs (AMD EPYC).", "Our DFT code, HSE06 single point with band energies (32 atoms, 24 k-points, bands at 1 k-point): 50 s on 16 vCPUs (Intel Xeon).", "Our DFT code, r²SCAN single point with band energies (32 atoms, 72 k-points, bands at 4 k-points): 7 s on 16 vCPUs (Intel Xeon).", "Our DFT code, r²SCAN DFPT Γ-point phonons, permittivity and Born charges with their ground state (32 atoms, 48 k-points, further k-points of its own for the field's response): 49 s on 16 vCPUs (AMD EPYC).", "pydefect, finite-size charge corrections, 16 runs: 2 to 4 s each on 4 vCPUs, summing to 40 s.", "Its runs, timed or not, include those on the perfect crystal, and the semilocal search for the defect's structures."]}}